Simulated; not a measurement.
{"material": "amorphous Ba₀.₈Ga₀.₂O₀.₉₄N₀.₁ on GaN", "family": "amorphous insulators on GaN and silicon carbide", "design": {"channel": "GaN", "host": "Ba", "guest": "Ga", "share": 0.2, "nitrogen": 0.1}, "what": "one cell of amorphous Ba₀.₈Ga₀.₂O₀.₉₄N₀.₁", "formula": "Ba37Ga9N5O43", "method": "Quenched from the melt with the learned potential PET-MAD, which also gave the vibrations, and relaxed with its cell in r²SCAN (our DFT code). The gap with vibrations is from one snapshot, so its difference from the gap at rest is noisy. A gap is at Γ. It passes over one filled level for every 20 anions, and up to as many empty ones that are spread over fewer than ten atoms. The optical permittivity is from r²SCAN in VASP.", "check_against_measurements": {"summary": "Barriers for holes were compared with 18 photoemission values from three groups, mostly of simple oxides on GaN. A change of insulator within one group's values was 0.63 eV off, against 1.03 eV for predicting no change, but among the metal oxides alone it was hardly better than predicting no change. Barriers for electrons failed the same check (1.6 eV off, no better than no change), and oxynitrides, the interface's own dipole and the other properties are unchecked.", "properties": {"barrier for holes": {"bar": "missed, with an error in a change of 0.63 eV, where 0.5 was allowed and predicting no change gives 1.03", "least_change_taken_as_resolved": "0.65 eV"}}, "failed": {"barrier for electrons": "an error in a change of 1.63 eV, against a bar of 0.50 and 1.60 for predicting no change"}}, "known_limit": "Against 12 measured cases on GaN and SiC, ten of this method's conduction edges were within about 0.8 eV, as often high as low. MgO's was about 3 eV too low, and that of an oxide of Al and Ti 1.5 eV too high. So a change in the barrier for electrons between insulators was no better than predicting none.", "caveats": ["By our own rule, a cell is partly crystallised if its cations' strongest Bragg peak is over half a perfect crystal's. Glassy ones have 0.15 to 0.4 of it, and some lie between.", "The hybrid's gaps of these glasses can miss those of real films by about 2 eV either way. Silica's is 9.9 eV against a measured 8.9 (Afanas'ev and Stesmans, 2000), and MgO's barriers on GaN are 2.3 eV for holes and 0.1 for electrons, against a measured 1.2 and 2.8 (Supardan and colleagues, 2019)."], "quench_ps": 13.8, "partly_crystallised": false, "gap_ev": {"r2scan": 1.608, "hse06": 2.308, "dielectric_dependent_pbe0": 3.271, "dielectric_dependent_pbe0_with_vibrations": 3.219}, "cations": {"Ba": {"anions_around": 4.838, "median_bond_angstrom": 2.659}, "Ga": {"anions_around": 3.778, "median_bond_angstrom": 1.865}}, "largest_force_left_ev_angstrom": 0.048, "structure_from_learned_potential": {"lattice_angstrom": [[13.141, 0.0, 0.0], [0.0, 13.141, 0.0], [0.0, 0.0, 13.141]], "sites_fractional": [["Ba", 0.967, 0.5852, 0.1529], ["Ba", 0.569, 0.6372, 0.1439], ["Ba", 0.2605, 0.0639, 0.3693], ["Ba", 0.1547, 0.0306, 0.6463], ["Ga", 0.0694, 0.3064, 0.6341], ["Ba", 0.229, 0.8089, 0.4885], ["Ba", 0.9984, 0.1497, 0.4128], ["Ba", 0.9585, 0.5917, 0.596], ["O", 0.2273, 0.8204, 0.8312], ["Ba", 0.5538, 0.8817, 0.9709], ["O", 0.8204, 0.0916, 0.446], ["O", 0.6301, 0.5468, 0.3287], ["Ba", 0.4701, 0.632, 0.4237], ["Ba", 0.2593, 0.3544, 0.4703], ["N", 0.1723, 0.5993, 0.0914], ["O", 0.1013, 0.5425, 0.4609], ["O", 0.0752, 0.8216, 0.6389], ["Ba", 0.7193, 0.7209, 0.3665], ["O", 0.8551, 0.7054, 0.2433], ["Ga", 0.4154, 0.0928, 0.8491], ["Ba", 0.4347, 0.1298, 0.601], ["O", 0.5479, 0.7657, 0.8171], ["Ba", 0.9478, 0.887, 0.5005], ["O", 0.4305, 0.7512, 0.056], ["O", 0.1674, 0.1562, 0.0366], ["Ba", 0.212, 0.9903, 0.9192], ["Ba", 0.6695, 0.6366, 0.8779], ["O", 0.8306, 0.6844, 0.7249], ["Ba", 0.8489, 0.3088, 0.6158], ["Ba", 0.2004, 0.5105, 0.7048], ["O", 0.0712, 0.9544, 0.0784], ["Ba", 0.0523, 0.2958, 0.1478], ["O", 0.0282, 0.0223, 0.8081], ["Ba", 0.4123, 0.8459, 0.7023], ["O", 0.1051, 0.1346, 0.2514], ["O", 0.3737, 0.212, 0.4229], ["Ba", 0.6929, 0.0955, 0.8323], ["Ba", 0.9425, 0.8377, 0.7902], ["O", 0.7506, 0.0096, 0.0039], ["Ba", 0.4996, 0.3346, 0.3182], ["O", 0.1005, 0.985, 0.4599], ["O", 0.2426, 0.4623, 0.8942], ["O", 0.4045, 0.015, 0.967], ["Ga", 0.7561, 0.0153, 0.5588], ["O", 0.8787, 0.4573, 0.4771], ["O", 0.5333, 0.5442, 0.968], ["N", 0.008, 0.1745, 0.6232], ["O", 0.0634, 0.3223, 0.4781], ["O", 0.9467, 0.7205, 0.9815], ["O", 0.6821, 0.7379, 0.0304], ["Ba", 0.9396, 0.0703, 0.9841], ["Ba", 0.5398, 0.9176, 0.4394], ["O", 0.0857, 0.6533, 0.7806], ["O", 0.6919, 0.2638, 0.3519], ["Ba", 0.7047, 0.1746, 0.1179], ["O", 0.551, 0.7873, 0.2934], ["O", 0.2724, 0.6976, 0.6482], ["Ga", 0.1573, 0.5006, 0.9967], ["Ba", 0.7782, 0.4339, 0.3179], ["Ga", 0.0112, 0.4418, 0.4209], ["O", 0.3661, 0.4728, 0.3644], ["O", 0.2975, 0.0844, 0.7678], ["N", 0.844, 0.9848, 0.6697], ["Ba", 0.9466, 0.568, 0.8569], ["Ga", 0.1681, 0.7528, 0.7244], ["Ga", 0.9347, 0.0932, 0.7191], ["O", 0.9923, 0.4347, 0.2812], ["O", 0.7413, 0.8852, 0.4942], ["O", 0.3996, 0.2242, 0.8993], ["O", 0.5315, 0.7735, 0.5555], ["O", 0.5225, 0.2673, 0.1428], ["O", 0.8887, 0.2344, 0.0804], ["O", 0.3542, 0.9644, 0.527], ["Ba", 0.2156, 0.2653, 0.854], ["Ba", 0.2188, 0.5675, 0.293], ["O", 0.3083, 0.7228, 0.3436], ["Ga", 0.146, 0.0553, 0.1434], ["N", 0.6323, 0.0972, 0.5436], ["Ba", 0.3753, 0.8356, 0.2075], ["O", 0.6871, 0.2588, 0.9452], ["Ba", 0.3768, 0.6383, 0.9226], ["Ba", 0.6845, 0.8013, 0.6665], ["Ba", 0.3705, 0.155, 0.0939], ["Ba", 0.5254, 0.3529, 0.9688], ["N", 0.9956, 0.4184, 0.696], ["O", 0.2105, 0.3161, 0.6592], ["O", 0.2737, 0.0056, 0.183], ["O", 0.5153, 0.0383, 0.769], ["Ba", 0.8289, 0.8288, 0.0945], ["Ga", 0.6971, 0.1609, 0.438], ["O", 0.8634, 0.1846, 0.8024], ["Ba", 0.1256, 0.7678, 0.0062], ["Ba", 0.8606, 0.327, 0.9197], ["O", 0.0317, 0.4358, 0.9926]]}, "structure_after_r2scan": {"lattice_angstrom": [[13.007, 0.556, -0.053], [0.556, 12.96, -0.366], [-0.053, -0.366, 13.175]], "sites_fractional": [["Ba", 0.9798, 0.5967, 0.1572], ["Ba", 0.6051, 0.6237, 0.1277], ["Ba", 0.2477, 0.0467, 0.3565], ["Ba", 0.1416, 0.0561, 0.6338], ["Ga", 0.0595, 0.3167, 0.623], ["Ba", 0.2298, 0.811, 0.5078], ["Ba", 0.9812, 0.1623, 0.4085], ["Ba", 0.9494, 0.6102, 0.5974], ["O", 0.2316, 0.7769, 0.888], ["Ba", 0.5607, 0.8743, 0.9749], ["O", 0.824, 0.0587, 0.4283], ["O", 0.6537, 0.5412, 0.3066], ["Ba", 0.4911, 0.6211, 0.4197], ["Ba", 0.2579, 0.3499, 0.4748], ["N", 0.1906, 0.5907, 0.1179], ["O", 0.0992, 0.546, 0.4652], ["O", 0.1448, 0.8722, 0.7006], ["Ba", 0.737, 0.7071, 0.364], ["O", 0.8909, 0.7537, 0.2586], ["Ga", 0.4045, 0.0808, 0.8447], ["Ba", 0.4189, 0.1232, 0.6002], ["O", 0.5446, 0.7581, 0.8209], ["Ba", 0.9368, 0.8856, 0.3979], ["O", 0.4552, 0.7341, 0.0543], ["O", 0.1509, 0.1468, 0.0299], ["Ba", 0.1931, 0.9792, 0.8935], ["Ba", 0.6853, 0.6289, 0.8574], ["O", 0.832, 0.7005, 0.743], ["Ba", 0.8325, 0.3526, 0.6418], ["Ba", 0.2039, 0.5058, 0.7019], ["O", 0.0316, 0.9681, 0.0675], ["Ba", 0.0399, 0.3047, 0.1393], ["O", 0.0175, 0.0661, 0.8055], ["Ba", 0.4149, 0.8446, 0.7006], ["O", 0.0914, 0.137, 0.2455], ["O", 0.3624, 0.1914, 0.4169], ["Ba", 0.6804, 0.1039, 0.8214], ["Ba", 0.9553, 0.8648, 0.7779], ["O", 0.7568, 0.0109, 0.9856], ["Ba", 0.4932, 0.3011, 0.3294], ["O", 0.0994, 0.9738, 0.4478], ["O", 0.2637, 0.4695, 0.8948], ["O", 0.3923, 0.9935, 0.95], ["Ga", 0.7669, 0.0061, 0.5555], ["O", 0.8741, 0.4676, 0.4723], ["O", 0.6076, 0.4975, 0.9635], ["N", 0.9744, 0.2014, 0.6139], ["O", 0.068, 0.3247, 0.4705], ["O", 0.9823, 0.7183, 0.0044], ["O", 0.7111, 0.7268, 0.018], ["Ba", 0.9223, 0.112, 0.9741], ["Ba", 0.5391, 0.9103, 0.4437], ["O", 0.0793, 0.6685, 0.7455], ["O", 0.6951, 0.236, 0.3367], ["Ba", 0.6859, 0.1648, 0.1218], ["O", 0.5639, 0.7808, 0.2941], ["O", 0.2995, 0.6816, 0.6845], ["Ga", 0.1835, 0.5018, 0.0085], ["Ba", 0.7886, 0.3997, 0.3016], ["Ga", 0.0087, 0.4493, 0.4206], ["O", 0.3808, 0.4633, 0.3883], ["O", 0.2887, 0.0748, 0.7608], ["N", 0.8375, 0.0057, 0.6792], ["Ba", 0.971, 0.5794, 0.8639], ["Ga", 0.1897, 0.7487, 0.7556], ["Ga", 0.9134, 0.1262, 0.7166], ["O", 0.9941, 0.4414, 0.2809], ["O", 0.7614, 0.8663, 0.5008], ["O", 0.3813, 0.2126, 0.9066], ["O", 0.5454, 0.7681, 0.5589], ["O", 0.4946, 0.2418, 0.1489], ["O", 0.847, 0.2838, 0.1058], ["O", 0.3488, 0.9588, 0.522], ["Ba", 0.1913, 0.2696, 0.8555], ["Ba", 0.2281, 0.5645, 0.3122], ["O", 0.3197, 0.7217, 0.3561], ["Ga", 0.124, 0.0513, 0.1319], ["N", 0.6326, 0.0874, 0.5315], ["Ba", 0.3853, 0.8146, 0.2106], ["O", 0.6479, 0.2467, 0.9601], ["Ba", 0.3908, 0.6439, 0.9028], ["Ba", 0.6882, 0.8224, 0.677], ["Ba", 0.35, 0.1316, 0.0879], ["Ba", 0.4821, 0.3543, 0.9909], ["N", 0.0031, 0.4414, 0.6929], ["O", 0.2024, 0.2923, 0.6533], ["O", 0.2471, 0.9724, 0.1632], ["O", 0.5117, 0.0267, 0.7609], ["Ba", 0.8457, 0.8458, 0.0798], ["Ga", 0.6982, 0.1408, 0.4279], ["O", 0.8305, 0.2272, 0.7988], ["Ba", 0.1482, 0.7837, 0.0616], ["Ba", 0.7739, 0.3654, 0.9475], ["O", 0.0654, 0.4321, 0.9904]]}, "run_times": ["r²SCAN and HSE06 on the channel's crystal in our DFT code (4 atoms): 11 s on 16 vCPUs (Intel Xeon).", "melt, quench and vibrations of the glass with PET-MAD, 6 runs (94 atoms): 1,491 to 1,587 s each on 4 vCPUs (AMD EPYC).", "r²SCAN relaxation of the glass in our DFT code, 6 runs (94 atoms): 520 to 1,796 s each on 16 vCPUs (Intel Xeon).", "levels of the glass in our DFT code, once with HSE06 and twice with dielectric-dependent PBE0, 6 runs (94 atoms): 467 to 1,024 s each on 16 vCPUs (Intel Xeon).", "melt and quench of the insulator on the channel with PET-MAD, 10 runs (279 atoms): 1,091 to 1,569 s each on 16 vCPUs (AMD EPYC).", "r²SCAN relaxation of the stack in our DFT code, 10 runs (369 atoms): 704 to 2,047 s each on 16 vCPUs (AMD EPYC, Intel Xeon)."]}